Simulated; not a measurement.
{"formula": "K5AgO2S", "space_group": "P4/mmm", "property": "point defect", "of": {"defect": "Ag vacancy"}, "method": {"name": "r²SCAN+rVV10 supercell at one k-point, searched from several starting structures in PBEsol, corrected for its size, and set against HSE06's band edges", "program": "VASP 6.6.1, with our DFT code for the band edges and the permittivity, and pydefect 0.10.1 for the correction"}, "notes": ["Charges from +3 to −1 were calculated, in a supercell of 54 atoms whose images lie 11.6 Å apart. There, at one mean-value k-point, away from Γ, VASP relaxed 14 defect structures with PBEsol, and then, with r²SCAN+rVV10, the best at each charge that the defect held. A relaxation stops, often at its first step in the second functional, once it is predicted to gain under 4 meV more in the first or 8 meV in the second, and that gain is counted. One that runs out of steps may have up to 50 meV left. The size correction (after Kumagai and Oba) uses a static permittivity of 7.2 to 8.4 by axis.", "O₂ is taken as no richer than at 1000 K and 1 bar, and all else is at 0 K.", "The remaining notes are on the crystal's structure and ground state.", "r²SCAN+rVV10 puts Cu's and Ag's filled d levels too high, so such a compound's gap is typically 0.6 to 1.1 eV too narrow, and can close."], "caution": "Some of these results are doubtful; see the notes after them.", "structure": {"cell": {"a": 5.166, "c": 9.114}, "sites": [["K", "1a", 0, 0, 0], ["K", "4i", 0, 0.5, 0.2394], ["Ag", "1b", 0, 0, 0.5], ["O", "2g", 0, 0, 0.2803], ["S", "1c", 0.5, 0.5, 0]], "relaxed_in": "r²SCAN+rVV10", "starting_structure": "a calculated one from the Open Quantum Materials Database"}, "values": {"host_band_gap_eV": 2.93, "stable_charges": [1, 0, -1], "transition_levels": [{"charges": "+1/0", "above_valence_band_eV": 0.86, "below_conduction_band_eV": 2.07}, {"charges": "0/-1", "above_valence_band_eV": 1.59, "below_conduction_band_eV": 1.35}], "formation_energy_with_fermi_level_at_valence_band_top_eV": {"+2": 1.63, "+1": 1.17, "0": 2.04, "-1": 3.62}, "formation_energy_with_fermi_level_in_mid_gap_eV": 2.04, "growth_for_these_energies": {"favours_the_defect": "most", "chemical_potentials_from_elements_at_0_K_eV": {"Ag": 0.0}, "in_equilibrium_with": ["the phases into which the crystal would decompose, in its place", "elemental Ag"]}, "unpaired_electrons": {"+1": 0, "0": 1, "-1": 0}, "capture_of_a_carrier": {"charge_before": -1, "captures": "hole", "zero_phonon_line_eV": 1.59, "relaxation_energy_eV": 0.56, "mean_phonon_energy_meV": 29, "huang_rhys_factor": 19.3, "classical_barrier_to_nonradiative_capture_eV": 0.46, "emission_peak_if_radiative_eV": 1.02, "emission_width_at_300_K_eV": 0.42}}, "ground_state": {"method": "r²SCAN+rVV10", "program": "our DFT code", "energy_above_hull_meV_per_atom": 33, "magnetic_order": "none"}, "notes_on_the_results": {"notes": ["Aligned by the mean electrostatic potential, HSE06's valence-band top lies 0.70 eV below r²SCAN+rVV10's, and its conduction-band bottom 0.47 eV above r²SCAN+rVV10's, whose gap is 1.76 eV with the supercell's settings. Unless it is said below, a deep level stays put while those edges move, so its depth changes by that edge's shift.", "At a charge of −1, its 2 nearest O (at first 2.00 Å away) move about 0.1 Å outwards. At a charge of 0, with one unpaired electron and 87% of the atoms' spin on two O, its 2 nearest O (at first 2.00 Å away) move about 0.05 Å inwards. At a charge of +1, one O atom nearby moves 1.2 Å towards the site, and then has 1 O at 1.56 Å, while one other O atom moves 1.2 Å towards the site.", "These energies put the crystal 33 meV per atom above its competing phases of other formulas, so it is taken as level with them, which narrows the chemical potentials' range or fixes them.", "At a charge of −1 the defect can capture a hole from the valence-band top, which frees 1.59 eV. The atoms then move, by 2.0 amu^½ Å in mass-weighted distance, and give 0.56 eV to phonons, so the emission peaks at 1.02 eV. Of that relaxation, 0.36 eV is the correction for the cell's size, mostly for the ions' polarisation beyond it. The motion and its forces are only those within the cell. By the forces that set off that motion, the phonons' mean energy is 29 meV, and so the Huang–Rhys factor is 19. That makes the band 0.30 eV wide at half its height in the cold, and 0.42 eV at 300 K. The two states' parabolas cross 0.46 eV up, which is the classical barrier to capture without light. Any error in HSE06's gap passes into these energies. Stiff modes rule the phonons' mean energy, so the Huang–Rhys factor is a lower bound. The hole is taken from its band's edge, though by this method it first traps itself in this crystal, by 0.43 eV, which would lower the zero-phonon line by as much. In our tests in GaN, this method's emission peaks were 0.15 to 0.9 eV too low.", "At a charge of 0 and −1 at least one starting structure didn't settle, or rearranged the whole cell, and is left out.", "At a charge of +2, where it isn't stable, the last carriers may be the band's own, which only so small a cell holds near the defect. Only the nearest neighbours are listed, so longer bonds may be left out. HSE06 often makes so wide a gap too narrow, by a few tenths of an eV or, in the widest, by over 2 eV, so levels may lie further from one edge or both than is given, and one just inside the true gap may be missed. The edges' error also passes into the formation energies of charged states, and of those with a shallow or localised carrier."], "on_the_method": {"known_error": "This sort of defect wasn't checked systematically, but donors' levels deeper than 0.1 eV were 0.4 eV from measured ones on average, and anion vacancies' 0.6 eV; formation energies were 0.5 eV off for Schottky and Frenkel pairs, nearly all in halides, and a like calculation of neutral oxygen vacancies was 0.8 eV off."}}, "run_times": {"this_property": ["Our DFT code, r²SCAN single point, 2 runs (9 atoms): 5 s (75 k-points) and 7 s (150 k-points) on 4 vCPUs.", "Our DFT code, r²SCAN single point with band energies, 3 runs (9 atoms): from 5 s (75 k-points, bands at 22 k-points) to 15 s (75 k-points, bands at 45 k-points) on 4 vCPUs (Intel Xeon), summing to 34 s.", "Our DFT code, HSE06 single point with band energies (9 atoms, 75 k-points, bands at 3 k-points): 51 s on 16 vCPUs (Intel Xeon).", "Our DFT code, r²SCAN DFPT Γ-point phonons, permittivity and Born charges with their ground state (9 atoms, 64 k-points, further k-points of its own for the field's response): 59 s on 4 vCPUs (Intel Xeon Platinum 8488C).", "pydefect, finite-size charge corrections, 15 runs: 2 to 4 s each on 4 vCPUs (AMD EPYC), summing to 43 s.", "Its runs, timed or not, include those on the perfect crystal, and any on an element, but not those behind its hull of competing phases."]}}